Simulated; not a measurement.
{"formula": "PtVO4", "space_group": "I4_1md", "property": "infrared spectrum", "method": {"name": "r²SCAN, from the harmonic vibrations at Γ and the Born charges, with those charges from Berry phases, and with the electronic permittivity in HSE06", "program": "dft", "known_error": "In our tests of r²SCAN on 200 measured infrared and Raman lines of 41 crystals, half of the frequencies were within 1.6% and nine in ten within 7%, soft ones worst, but no intensity was compared with a measurement; none of those tests was on a magnet."}, "notes": ["In our tests HSE06's electronic permittivity was 5% below the measured one in MnO, and 7 to 25% below PBEsol+U's in four oxides.", "By symmetry, the optical modes are 6B1 + 2B2, seen in Raman spectra alone; 5A1 + 9E, seen in both Raman and infrared spectra; and 2A2, seen in neither.", "Only a few kinds of bond are examined in naming a mode's motion, so it may also stretch others.", "The magnetic order has less symmetry than the atoms, and the modes are averaged over its domains, so any splitting that it causes is left out.", "The lines are at their harmonic, transverse frequencies. Stability away from Γ wasn't calculated. Intensities are areas, averaged over directions and for a mole of the formula as it's written. A relative one has the largest as 100, and is null where symmetry forbids the line. Brackets give the direction of the field that is absorbed. Only the main shares of the kinetic energy are given.", "The values leave out spin–orbit coupling.", "The remaining notes are on the crystal's structure and ground state.", "r²SCAN can choose the wrong magnetic order, or give one to a crystal that really has none."], "caution": "Some of these results are doubtful; see the notes after them.", "values": {"infrared_active_lines": 14, "strongest_line_cm-1": 203, "its_intensity_km_per_mol": 1120, "total_intensity_km_per_mol": 7471, "highest_polar_longitudinal_frequency_cm-1": 771, "lines": [{"frequency_cm-1": 140, "symmetry": "B2", "relative_intensity": null, "raman_active": true, "kinetic_energy": "O 100%"}, {"frequency_cm-1": 173, "symmetry": "E (⊥ c)", "relative_intensity": 8, "raman_active": true, "kinetic_energy": "Pt 55%, O 24%, V 21%"}, {"frequency_cm-1": 177, "symmetry": "B1", "relative_intensity": null, "raman_active": true, "kinetic_energy": "Pt 77%, V 18%"}, {"frequency_cm-1": 203, "symmetry": "E (⊥ c)", "relative_intensity": 100, "raman_active": true, "kinetic_energy": "V 68%, Pt 25%"}, {"frequency_cm-1": 258, "symmetry": "E (⊥ c)", "relative_intensity": 65, "raman_active": true, "kinetic_energy": "O 69%, Pt 30%"}, {"frequency_cm-1": 303, "symmetry": "B2", "relative_intensity": null, "raman_active": true, "kinetic_energy": "O 100%"}, {"frequency_cm-1": 319, "symmetry": "A2", "relative_intensity": null, "raman_active": false, "kinetic_energy": "O 100%"}, {"frequency_cm-1": 327, "symmetry": "E (⊥ c)", "relative_intensity": 3, "raman_active": true, "kinetic_energy": "V 48%, O 42%"}, {"frequency_cm-1": 348, "symmetry": "E (⊥ c)", "relative_intensity": 53, "raman_active": true, "kinetic_energy": "O 53%, V 40%"}, {"frequency_cm-1": 360, "symmetry": "A1 (∥ c)", "relative_intensity": 30, "raman_active": true, "kinetic_energy": "V 76%, Pt 22%"}, {"frequency_cm-1": 362, "symmetry": "B1", "relative_intensity": null, "raman_active": true, "kinetic_energy": "V 79%, Pt 18%"}, {"frequency_cm-1": 391, "symmetry": "A2", "relative_intensity": null, "raman_active": false, "kinetic_energy": "O 100%"}, {"frequency_cm-1": 418, "symmetry": "A1 (∥ c)", "relative_intensity": 76, "raman_active": true, "kinetic_energy": "O 94%", "motion": "stretches V–O"}, {"frequency_cm-1": 495, "symmetry": "E (⊥ c)", "relative_intensity": 64, "raman_active": true, "kinetic_energy": "O 97%", "motion": "stretches V–O"}, {"frequency_cm-1": 552, "symmetry": "E (⊥ c)", "relative_intensity": 0, "raman_active": true, "kinetic_energy": "O 99%", "motion": "stretches V–O and Pt–O"}, {"frequency_cm-1": 579, "symmetry": "B1", "relative_intensity": null, "raman_active": true, "kinetic_energy": "O 96%", "motion": "stretches Pt–O"}, {"frequency_cm-1": 605, "symmetry": "E (⊥ c)", "relative_intensity": 87, "raman_active": true, "kinetic_energy": "O 97%", "motion": "stretches Pt–O"}, {"frequency_cm-1": 611, "symmetry": "A1 (∥ c)", "relative_intensity": 81, "raman_active": true, "kinetic_energy": "O 87%", "motion": "stretches Pt–O"}, {"frequency_cm-1": 631, "symmetry": "B1", "relative_intensity": null, "raman_active": true, "kinetic_energy": "O 97%", "motion": "stretches V–O and Pt–O"}, {"frequency_cm-1": 672, "symmetry": "A1 (∥ c)", "relative_intensity": 4, "raman_active": true, "kinetic_energy": "O 98%", "motion": "stretches Pt–O"}, {"frequency_cm-1": 675, "symmetry": "E (⊥ c)", "relative_intensity": 95, "raman_active": true, "kinetic_energy": "O 92%", "motion": "stretches Pt–O"}, {"frequency_cm-1": 711, "symmetry": "B1", "relative_intensity": null, "raman_active": true, "kinetic_energy": "O 99%", "motion": "stretches V–O and Pt–O"}, {"frequency_cm-1": 753, "symmetry": "A1 (∥ c)", "relative_intensity": 1, "raman_active": true, "kinetic_energy": "O 99%", "motion": "stretches Pt–O"}, {"frequency_cm-1": 765, "symmetry": "B1", "relative_intensity": null, "raman_active": true, "kinetic_energy": "O 99%", "motion": "stretches Pt–O"}]}, "structure": {"cell": {"a": 6.37, "c": 6.118}, "sites": [["Pt", "4a", 0, 0, 0], ["V", "4a", 0, 0, 0.4966], ["O", "8b", 0, 0.3026, 0.5043], ["O", "8b", 0, 0.3102, 0.9894]], "relaxed_in": "r²SCAN", "starting_structure": "a calculated one from the Open Quantum Materials Database"}, "ground_state": {"method": "r²SCAN", "program": "dft", "energy_above_hull_meV_per_atom": 37, "magnetic_order": "antiferromagnetic"}, "notes_on_the_results": {"notes": ["The second strongest line, at 675 cm⁻¹, is 95% as strong as the strongest, so a small error could make them change places.", "The Born charges, as means over directions and each element's atoms, are 2.69 for Pt, 6.28 for V and −2.24 for O. A line's dipole needn't follow from the mean Born charges, since their principal values run from 1.85 to 3.22 for Pt, from 4.47 to 8.19 for V and from −4.61 to −0.77 for O.", "The remaining notes are on the crystal's structure and ground state.", "Without a U, the gap in r²SCAN of a compound with moments on an open d shell can be several times too narrow."]}, "run_times": {"this_property": ["r²SCAN finite-difference Γ-point phonons with their ground state (24 atoms, 144 k-points, spin-polarised): 19 min on 16 vCPUs (AMD EPYC).", "r²SCAN single point with Berry-phase polarisation, 45 runs (24 atoms, 245 k-points, spin-polarised): 31 to 93 s each on 16 vCPUs (AMD EPYC), summing to 48 min.", "HSE06 single point (24 atoms, 32 k-points, spin-polarised): 70 s on 16 vCPUs (AMD EPYC).", "HSE06 DFPT permittivity and Born charges with their ground state (24 atoms, 32 k-points, further k-points of its own for the field's response, spin-polarised): 12 min on 32 vCPUs (AMD EPYC).", "Together these used 25 vCPU-hours."]}}